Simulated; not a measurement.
{"material": "amorphous Si₃₅Ba₃₃Al₃₂ oxynitride with 24% N", "nominal_atomic_percent": {"Al": 13.63, "Ba": 14.05, "N": 13.78, "O": 43.63, "Si": 14.9}, "how_its_cells_were_made": "The learned potential PET-MAD-S 1.6 cooled 6 melts of about 101 atoms (starting temperature 3900 to 4400 K) at 87 to 96 K/ps, with its pressure corrected to DFT's, to 45% of their starting temperature, and then to 300 K in a few ps. VASP, in r²SCAN+rVV10 without spin, then relaxed each glass's atoms and volume at 0 K. Springs kept the hot anions from pairing. So fast a quench leaves more disorder than a real glass has, and the composition may really crystallise or unmix.", "cell": "Number 3 of 6. One cell's values scatter about the glass's.", "atoms_in_the_cell": {"Al": 14, "Ba": 15, "N": 14, "O": 45, "Si": 15}, "structure": {"method": "A learned potential's quench, last relaxed in r²SCAN+rVV10 by our DFT code.", "cubic_cell_side_angstrom": 11.589, "positions_angstrom": {"Al": [[5.51, 1.72, 9.79], [3.94, 5.43, 2.31], [4.64, 0.3, 7.8], [2.79, 10.78, 1.7], [4.11, 3.64, 7.64], [7.56, 3.54, 9.66], [3.38, 10.18, 6.31], [6.75, 10.67, 5.82], [5.06, 10.2, 10.49], [0.36, 6.47, 3.01], [6.23, 8.18, 9.27], [4.9, 3.18, 0.29], [3.12, 8.41, 8.43], [10.91, 0.7, 4.3]], "Ba": [[6.63, 5.82, 4.42], [10.29, 6.55, 9.84], [8.5, 10.85, 2.72], [4.65, 2.2, 4.27], [3.35, 7.15, 11.36], [2.62, 5.76, 5.52], [7.22, 5.86, 0.51], [1.78, 3.38, 11.1], [5.59, 8.97, 2.42], [1.12, 2.08, 7.04], [11.33, 11.48, 0.52], [0.18, 8.77, 6.45], [9.75, 4.42, 6.91], [9.2, 0.06, 8.07], [10.49, 3.52, 2.67]], "N": [[4.06, 1.9, 10.86], [8.97, 7.97, 0.03], [7.99, 8.95, 9.19], [2.89, 11.43, 7.66], [1.15, 10.68, 2.64], [0.9, 8.12, 3.72], [9.85, 1.83, 5.33], [7.26, 0.85, 6.19], [7.32, 3.38, 5.75], [3.89, 10.71, 0.14], [8.4, 10.79, 11.46], [10.44, 9.2, 2.08], [6.68, 7.37, 7.51], [5.29, 2.13, 7.91]], "O": [[2.98, 6.72, 8.73], [0.71, 5.76, 7.61], [6.6, 10.27, 4.18], [7.99, 2.55, 8.23], [5.12, 6.56, 1.71], [1.81, 9.35, 9.17], [7.65, 5.07, 8.7], [2.68, 4.14, 8.66], [5.8, 6.53, 9.79], [3.25, 3.24, 6.19], [10.66, 6.51, 1.79], [9.53, 7.51, 7.35], [3.76, 4.38, 0.89], [0.21, 11.18, 8.12], [0.25, 5.19, 4.15], [7.98, 9.66, 6.62], [11.1, 2.92, 0.24], [8.21, 7.46, 2.56], [9.64, 1.33, 10.47], [5.2, 5.02, 7.53], [4.39, 4.71, 3.81], [5.38, 11.51, 9.36], [5.79, 2.59, 1.71], [10.45, 0.96, 2.66], [11.02, 3.16, 9.1], [7.51, 1.74, 3.57], [2.18, 0.84, 0.93], [1.09, 1.13, 4.52], [8.97, 3.91, 10.65], [2.18, 10.43, 5.12], [10.9, 10.43, 4.51], [1.89, 0.33, 10.08], [5.08, 10.76, 6.47], [3.78, 7.76, 4.08], [2.96, 8.92, 1.87], [4.59, 8.95, 9.28], [1.19, 5.75, 10.28], [3.0, 8.56, 6.75], [5.99, 3.64, 10.52], [3.42, 0.09, 3.21], [2.27, 6.38, 2.4], [7.16, 1.51, 10.33], [7.9, 4.06, 2.37], [6.34, 9.05, 11.08], [8.18, 1.63, 1.11]], "Si": [[1.95, 11.46, 3.92], [10.24, 2.89, 10.48], [9.57, 7.82, 1.67], [8.16, 1.96, 5.12], [3.12, 0.56, 11.23], [1.69, 10.95, 8.75], [1.82, 5.58, 8.78], [6.3, 5.92, 8.31], [7.34, 2.58, 2.15], [2.53, 7.96, 3.11], [8.13, 8.31, 7.58], [8.1, 9.23, 10.89], [8.26, 0.83, 11.27], [0.02, 9.56, 3.21], [6.85, 2.32, 7.05]]}}, "density": {"method": "The volume that VASP's r²SCAN+rVV10 gave after the learned potential's quench.", "known_error": "It was 4% from the measured density (root mean square) in 45 oxide glasses and dense films.", "g_per_cm3": 4.03}, "thermal_conductivity": {"method": "Calculated by the harmonic theory of Allen and Feldman, in r²SCAN+rVV10 without spin, by our plane-wave PAW DFT code. That relaxed the cell's atoms again at its volume, to 0.003 eV/Å, and found its force constants by perturbation theory, at 500 eV and Γ. They were interpolated to 4×4×4 wavevectors, with the long-ranged forces of the Born charges. A mode's diffusivity sums its couplings to the others by the heat flux, and we gave that sum's delta function a Gaussian's standard deviation of 1.2 meV, which is four spacings of the lower half of the modes. The modes have Bose–Einstein statistics, and the structure is frozen at every temperature. Anharmonicity, the long free paths of sound waves, any electrons' heat and a film's interfaces are left out.", "known_error": "It usually reads low, and it failed its check on films. For about 55 bulk oxide glasses at room temperature, it gave a median 0.8 of the measured value, and 0.65 to 1.1 for eight in ten. About a quarter of those were measured as diffusivities, which we multiplied by our own heat capacities. For 19 oxide and nitride films the median was 0.8 too, but that range was 0.5 to 1.6, and it predicted the changes between one laboratory's films no better than assuming none. In–Zn and In–Ga–Zn oxides read 0.45 to 0.75, and no oxide of Hf or Zr could be checked. Other temperatures are nearly unchecked, and the cold values can be much lower still, as Si₃N₄'s was at 100 K.", "at_300_k_w_per_m_k": 0.58, "along_x_y_and_z_at_300_k_w_per_m_k": [0.539, 0.601, 0.601], "by_temperature_w_per_m_k": {"100 K": 0.299, "150 K": 0.406, "200 K": 0.484, "250 K": 0.54, "300 K": 0.58, "400 K": 0.634, "500 K": 0.665, "600 K": 0.684}}, "dielectric_response": {"method": "Perturbation theory in r²SCAN+rVV10 by our DFT code, on a shifted 2×2×2 mesh, with the ions' part from the harmonic modes at Γ. One soft mode can dominate that part in a cell.", "known_error": "These weren't themselves checked against measurements. In 356 oxide cells both constants were a median 2% above those of a method in VASP, whose static constant erred by about 25% against measured oxides. That one was 1.6 to 1.8 times too high for five of nine films with much La or Zr, and only 0.4 to 0.6 of the four highest measured constants, those of Nb₂O₅, SrTa₂O₆, LaLuO₃ and a bismuth borate.", "electronic_dielectric_constant": 3.13, "static_dielectric_constant": 12.2, "mean_born_charges_e": {"Al": 2.6, "Ba": 2.64, "N": -2.27, "O": -1.96, "Si": 2.94}}, "run_times": ["r²SCAN+rVV10 relaxation, perturbation theory with a field and Allen–Feldman sums in our DFT code (103 atoms): 527 s on 16 vCPUs (AMD EPYC)."]}